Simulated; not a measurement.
{"formula": "PtTeSe4", "space_group": "C2/m", "property": "point defect", "of": {"defect": "interstitial Se"}, "method": {"name": "r²SCAN+rVV10 supercell at one k-point, searched from several starting structures in PBEsol, corrected for its size, and set against HSE06's band edges", "program": "VASP 6.6.1, with our DFT code for the band edges and the permittivity, and pydefect 0.10.1 for the correction"}, "notes": ["Charges from 0 to −2 were calculated, in a supercell of 48 atoms whose images lie 10.1 Å apart. There, at one mean-value k-point, away from Γ, VASP relaxed nine defect structures with PBEsol, and then, with r²SCAN+rVV10, the best at each charge that the defect held. A relaxation stops, often at its first step in the second functional, once it is predicted to gain under 4 meV more in the first or 8 meV in the second, and that gain is counted. One that runs out of steps may have up to 50 meV left. The size correction (after Kumagai and Oba) uses a static permittivity of 13 to 63 by axis, from our DFT code's perturbation theory with r²SCAN. That functional gives this crystal a direct gap of only 0.40 eV, so the permittivity is a rough one, from a coarse k-mesh that avoids the points of high symmetry.", "Only its likeliest places were calculated, so a lower one may have been missed. Only the nearest neighbours are listed, so longer bonds may be left out.", "The remaining notes are on the crystal's structure and ground state.", "Without spin–orbit coupling, a narrow gap in r²SCAN+rVV10 of a compound of Sb, Te, Hg or Tl can be too wide as well as too narrow."], "caution": "Some of these results are doubtful; see the notes after them.", "structure": {"cell": {"a": 12.075, "b": 3.797, "c": 6.588, "beta": 101.02}, "sites": [["Pt", "2a", 0, 0, 0], ["Te", "2d", 0, 0.5, 0.5], ["Se", "4i", 0.1329, 0, 0.3474], ["Se", "4i", 0.3791, 0, 0.0923]], "relaxed_in": "r²SCAN+rVV10", "starting_structure": "a calculated one from the Open Quantum Materials Database"}, "values": {"host_band_gap_eV": 0.43, "stable_charges": [0, -2], "further_charges_may_be_stable": true, "transition_levels": [{"charges": "0/-2", "above_valence_band_eV": 0.1, "below_conduction_band_eV": 0.32}], "formation_energy_with_fermi_level_at_valence_band_top_eV": {"0": 1.16, "-2": 1.37}, "formation_energy_with_fermi_level_in_mid_gap_eV": 0.94, "growth_for_these_energies": {"favours_the_defect": "most", "chemical_potentials_from_elements_at_0_K_eV": {"Se": 0.0}, "in_equilibrium_with": ["the phases into which the crystal would decompose, in its place", "elemental Se"]}, "opposite_growth": {"chemical_potentials_from_elements_at_0_K_eV": {"Se": -0.02}, "in_equilibrium_with": ["the phases into which the crystal would decompose, in its place", "elemental Te", "solid TeSe₂ from the Materials Project"], "adds_to_formation_energy_eV": 0.02}}, "ground_state": {"method": "r²SCAN+rVV10", "program": "our DFT code", "energy_above_hull_meV_per_atom": 63, "magnetic_order": "none"}, "notes_on_the_results": {"notes": ["Aligned by the mean electrostatic potential, HSE06's valence-band top lies 0.12 eV below r²SCAN+rVV10's, and its conduction-band bottom 0.20 eV above r²SCAN+rVV10's, whose gap is 0.11 eV with the supercell's settings. These values leave out spin–orbit coupling, which widens the ground state's gap by 0.02 eV. Unless it is said below, a deep level stays put while those edges move, so its depth changes by that edge's shift.", "The level (0/−2) is where those two charges cross, but the charge −1 may be stable between them, since not every starting structure settled in the search for a distortion that traps its hole. The charge of 0 may not be stable at all, since the state at a charge of −1 may lie lower.", "At a charge of −2, it has 6 Se at 2.53 to 2.92 Å. At a charge of 0, it has 6 Se at 2.57 to 2.93 Å.", "These energies put the crystal 63 meV per atom above its competing phases of other formulas, so it is taken as level with them, which narrows the chemical potentials' range or fixes them.", "At a charge of 0 at least one starting structure didn't settle, or rearranged the whole cell, and is left out. No run was made at a positive charge, since the search stops where PBEsol shows no level of the defect's own for more holes, so such a state isn't ruled out. Not every starting structure settled in the search for a distortion that traps a hole at a charge of −2, so a lower state at a charge of −1 may have been missed.", "These further numbers aren't settled. With a calculated band mass of 0.43 free-electron masses, a hydrogen-like model would bind the hole at a charge of −1 by roughly 0.029 eV.", "No growth is in equilibrium with so unstable a crystal. Its own atoms' chemical potentials are on average 0.06 eV higher than those that are used, and one element's may be many times that, which would shift the formation energies, but not the levels.", "The remaining notes are on the crystal's structure and ground state.", "The crystal's relaxation began in space group P-1 with 6 atoms in the primitive cell, and ended within 0.03 Å of the higher symmetry of space group C2/m."], "on_the_method": {"known_error": "This sort of defect wasn't checked systematically, but donors' levels deeper than 0.1 eV were 0.4 eV from measured ones on average, and anion vacancies' 0.6 eV; formation energies were 0.5 eV off for Schottky and Frenkel pairs, nearly all in halides, and a like calculation of neutral oxygen vacancies was 0.8 eV off."}}, "run_times": {"this_property": ["Our DFT code, r²SCAN single point, 2 runs (6 atoms): 6 s (72 k-points) and 15 s (288 k-points) on 4 vCPUs (AMD EPYC).", "Our DFT code, r²SCAN single point with band energies (6 atoms, 160 k-points, bands at 390 k-points): 10 s on 16 vCPUs (AMD EPYC).", "Our DFT code, r²SCAN single point with band energies, 2 runs (6 atoms, 160 k-points): 14 s (bands at 91 k-points) and 14 s (bands at 90 k-points) on 4 vCPUs (AMD EPYC).", "Our DFT code, HSE06 single point with band energies, 3 runs (6 atoms, 112 k-points): from 3.0 min (bands at 9 k-points) to 4.0 min (bands at 14 k-points) on 16 vCPUs (AMD EPYC), summing to 10 min.", "Our DFT code, HSE06 single point (6 atoms, 112 k-points): 87 s on 16 vCPUs (AMD EPYC).", "Our DFT code, r²SCAN single point with band energies (6 atoms, 128 k-points, bands at 4 k-points): 10 s on 4 vCPUs (AMD EPYC).", "Our DFT code, r²SCAN DFPT permittivity and Born charges with their ground state (6 atoms, 72 k-points): 91 s on 16 vCPUs (AMD EPYC).", "Our DFT code, r²SCAN DFPT Γ-point phonons with their ground state (6 atoms, 72 k-points): 4.5 min on 16 vCPUs (AMD EPYC).", "pydefect, finite-size charge corrections, 5 runs: 2 s each on 4 vCPUs, summing to 10 s.", "Its runs, timed or not, include those on the perfect crystal, and any on an element, but not those behind its hull of competing phases."]}}